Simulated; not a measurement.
{"formula": "NaBeAsO4", "space_group": "I-4", "property": "refractive index and optical absorption", "method": {"name": "r²SCAN by independent particles, moved to HSE06's gap, without excitons, local fields, phonons or spin–orbit coupling", "program": "dft", "known_error": "In our tests on 54 crystals with direct gaps over 1.2 eV, it missed the refractive index measured below the gap by 3% on average, while Abbe numbers were about a quarter too high, and absorption near the edge was often only half the measured."}, "notes": ["The onsets share the error of HSE06's gap. In our tests on 19 crystals other than halides to which it gave over 6 eV, HSE06 missed the measured gap, mostly an edge of absorption, by 0.65 eV on average, and was usually too narrow.", "The remaining notes are on the crystal's structure and ground state.", "The gap in r²SCAN is typically 20 to 30% too narrow, by our tests."], "values": {"refractive_index_at_long_wavelengths": 1.61, "electronic_permittivity": 2.59, "refractive_index_at_589_nm": 1.63, "refractive_index_at_589_nm_by_polarisation": {"across c": 1.63, "along c": 1.62}, "birefringence_at_long_wavelengths": 0.01, "birefringence_at_589_nm": 0.01, "abbe_number": 62, "onset_of_direct_absorption_at_1_per_μm_eV": 6.83, "onset_above_band_gap_eV": 0.35, "onset_of_direct_absorption_at_10_per_μm_eV": 7.31, "direct_absorption_at_589_nm_per_μm": 0, "efficiency_of_an_ideal_solar_cell_0.5_μm_thick_by_direct_absorption_percent": 0.0}, "structure": {"cell": {"a": 4.886, "c": 7.059}, "sites": [["Na", "2a", 0, 0, 0], ["Be", "2c", 0, 0.5, 0.25], ["As", "2b", 0, 0, 0.5], ["O", "8g", 0.1403, 0.2514, 0.3684]], "relaxed_in": "r²SCAN", "starting_structure": "a calculated one from the Alexandria database"}, "ground_state": {"method": "r²SCAN", "program": "dft", "energy_above_hull_meV_per_atom": 0, "magnetic_order": "none"}, "notes_on_the_results": {"notes": ["Every transition is moved up by 1.24 eV, which makes the least direct gap 6.77 eV, as in HSE06. The band gap in HSE06 is 6.48 eV, and without phonons nothing is absorbed between the two.", "The transition across r²SCAN's least direct gap, at Γ, is allowed: its Kane energy 2|p|²/m is 1.16 eV, as a mean over polarisations (1.7 across c and 0.00 along c). That is summed over the 2 transitions within about 0.03 eV of the lowest. Another strong transition lies only 0.11 eV higher, and isn't counted.", "The polarisations' onsets lie close together: their spread, from where one reaches 1 per μm to where all do, is 0.04 eV.", "Up to 14 eV, the mean ε₂, smoothed by 0.1 eV, has peaks of 2.8 at 8.6 eV, 3.9 at 11.4 eV and 3.4 at 12.4 eV."]}, "run_times": {"this_property": ["HSE06 single point (7 atoms, 4×4×4 k-mesh): 4 s on 16 vCPUs (AMD EPYC 9R45).", "r²SCAN single point with independent-particle optics (7 atoms, 6×6×6 k-mesh, 47 bands, k·p interpolation between the k-points): 15 s on 4 vCPUs (AMD EPYC).", "r²SCAN single point with independent-particle optics (7 atoms, 6×6×6 k-mesh, 1 k-point for the optics, 15 empty bands): 5 s on 4 vCPUs (AMD EPYC).", "Together these used 2.4 vCPU-minutes."]}}